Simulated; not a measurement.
{"formula": "NbTe3O9", "space_group": "Cc", "property": "magnetic ground state among collinear orders", "method": {"name": "r²SCAN", "program": "dft", "known_error": "On insulators without a U in our tests, it told rightly whether a magnet has a net moment or is an antiferromagnet in 124 of 135, missed measured ordered moments by 0.4 μB on average, and gave an order to 9 of 22 that really have none. Its competing phases and elements may have used any of our builds. Put on one zero, their energies agreed within 0.13 meV per atom in nine of ten, but about one magnetic run in fifty ended in another state."}, "notes": ["The moments are spins alone, and a site's is that within a sphere whose radius is about 0.4 of its atom's shortest bond.", "A label such as Te2 counts that element's sites, in the structure's order.", "The values with spin–orbit coupling rest on a further run, with no atom moved and the spins started along c. All the others leave it out."], "caution": "Some of these results are doubtful; see the notes after them.", "values": {"magnetic_order": "antiferromagnetic", "kind_of_order_is_decided_in_this_method": true, "net_moment_μB_per_formula_unit": 0.0, "site_moments_μB": {"Te2": [0.07, -0.07], "O3": [0.08, -0.08], "O4": [0.14, -0.14], "O5": [0.19, -0.19], "O6": [0.12, -0.12]}, "with_spin_orbit": {"sizes_of_spin_moments_μB": {"O": {"from": 0.0, "to": 0.19}}}, "without_it_on_the_same_k_points": {"sizes_of_spin_moments_μB": {"O": {"from": 0.0, "to": 0.19}}}, "list_of_orders": [{"order": "the ground state's order (spins opposed in all of the O4–O5 pairs at 2.63 Å, none at 4.19 Å and all of the O4–O4 pairs at 6.04 Å)", "energy_meV_per_magnetic_atom": -8.9}, {"order": "spins opposed in all of the O4–O5 pairs at 2.63 Å, all at 4.19 Å and half of the O4–O4 pairs at 6.04 Å", "energy_meV_per_magnetic_atom": -8.7}, {"order": "spins opposed in all of the O4–O5 pairs at 2.63 Å, none at 4.19 Å and none of the O4–O4 pairs at 6.04 Å", "energy_meV_per_magnetic_atom": -8.6}, {"order": "parallel spins", "energy_meV_per_magnetic_atom": 0}]}, "structure": {"cell": {"a": 13.608, "b": 7.012, "c": 9.464, "beta": 119.99}, "sites": [["Nb", "4a", 0, 0.2431, 0], ["Te", "4a", 0.0829, 0.2352, 0.4608], ["Te", "4a", 0.2306, 0.4872, 0.8189], ["Te", "4a", 0.3494, 0.0936, 0.0964], ["O", "4a", 0.0056, 0.1853, 0.1881], ["O", "4a", 0.0912, 0.0311, 0.9801], ["O", "4a", 0.1386, 0.3992, 0.0999], ["O", "4a", 0.1999, 0.2432, 0.7016], ["O", "4a", 0.2129, 0.2735, 0.4369], ["O", "4a", 0.3505, 0.3408, 0.0142], ["O", "4a", 0.3579, 0.3973, 0.33], ["O", "4a", 0.4026, 0.0246, 0.4691], ["O", "4a", 0.4912, 0.1243, 0.2821]], "relaxed_in": "r²SCAN", "starting_structure": "a calculated one from the Alexandria database"}, "ground_state": {"method": "r²SCAN", "program": "dft", "energy_above_hull_meV_per_atom": 99}, "notes_on_the_results": {"notes": ["By their coarse meshes of k-points, the list's energies can be several meV off.", "Spins are opposed in all of the O4–O5 pairs at 2.61 Å and in none of the O4–O6 pairs at 2.71 Å.", "This is the lowest state found from 15 collinear starts. The list's distances and energies, per magnetic atom, are from rougher runs with fewer k-points, on the structure relaxed from parallel spins. With the two compared states relaxed and with the full k-points, this state lies 9.4 meV per magnetic atom below parallel spins. The list leaves out further states, from −1.6 up. The atoms that count as magnetic here are 1/3 of the O.", "Where a spin is spread over several atoms, as here, the gap in r²SCAN was typically about half of HSE06's in our tests.", "By the formula's charges, its Te has a partly filled s shell, so in the real crystal those ions may split into two valences, and have no moments. In our tests the lowest forms of BaBiO₃, SrBiO₃ and BiO₂ had two Bi sites and no moments."]}}